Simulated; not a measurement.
{"formula": "CrNi6In", "space_group": "P4/mmm", "property": "optical response and colour of a metal", "method": {"name": "r²SCAN", "program": "dft", "known_error": "In our tests on 21 metals, its reflectance near 633 nm missed the measured one by 4 percentage points in the median, but by 19 to 28 in copper, TiN and AuAl₂, and in an earlier test by 38 in VN."}, "notes": ["The spectrum is that of independent particles, without local fields or spin–orbit coupling. The free electrons' damping isn't calculated, but taken as 0.1 eV. The transitions between bands are smeared by 0.1 eV, and their lifetimes, which would smooth peaks and dips, are left out.", "A reflectance is a flat surface's at normal incidence, and the colour is that of its mirror reflection in daylight. They and ε are means over polarisations. The film is free-standing and has that mean ε, and the sunlight is AM1.5G. The sphere is far smaller than the wavelength, and a value for a range is a mean over photon energy.", "These are the figures of the magnetic order that is given, and can change much with that order. The plasma energy and colour can be far off if the moments are false.", "The lowest plasmon is taken as the first energy at which ε₁ rises through zero with an ε₂ under 2, or under 5 if that zero is sharp. The strongest peak of energy loss can lie far higher. Over 8 eV ε₁ often grazes zero, so the plasmon can be many eV wide, and another zero could have counted. Its energy hasn't been tested against measurement.", "The remaining notes are on the crystal's structure and ground state.", "r²SCAN puts the magnetic metals Cr, Fe and Co too low in energy beside many of their compounds, so one that has been made can seem unstable, most of all where that element is among its competing phases.", "r²SCAN can give a metal moments that are too large, or that the real one lacks, and can choose the wrong order."], "caution": "The crystal's structure or ground state is in some doubt; see the notes after the results.", "structure": {"cell": {"a": 3.611, "c": 7.206}, "sites": [["Cr", "1a", 0, 0, 0], ["Ni", "1c", 0.5, 0.5, 0], ["Ni", "1d", 0.5, 0.5, 0.5], ["Ni", "4i", 0, 0.5, 0.2339], ["In", "1b", 0, 0, 0.5]], "relaxed_in": "r²SCAN", "starting_structure": "a calculated one, made by putting other elements into a structure from the Materials Project or the Crystallography Open Database and relaxing it with the learned potential PET-OMat"}, "values": {"unscreened_plasma_energy_of_free_electrons_eV": 3.23, "least_unscreened_plasma_energy_over_polarisations_eV": 2.81, "polarisation_of_plasmon_and_onset": "across c", "lowest_plasmon_eV": 12.39, "interband_onset_eV": null, "reflectance_percent": {"450 nm": 62, "550 nm": 68, "633 nm": 71, "650 nm": 70}, "permittivity_at_633_nm": {"ε1": -16, "ε2": 30}, "interband_ε2": {"0.5 eV": 64, "0.75 eV": 73, "1 eV": 66, "1.25 eV": 54, "1.5 eV": 45, "2 eV": 28, "3 eV": 12, "5 eV": 6.5}, "plasmonic_quality_−ε1/ε2_at_633_nm": 0.53, "colour_CIELAB": {"L*": 86, "a*": 1, "b*": 5, "C*": 5}, "sunlight_absorbed_by_an_opaque_piece_percent": 32, "daylight_through_a_10_nm_film_percent": 18, "width_of_hyperbolic_range_eV": 0.0, "absorption_of_a_small_sphere_in_water_um2_per_um3": {"400 to 700 nm": 14, "700 to 1350 nm": 2.9}, "mean_interband_ε2_from_800_to_2500_nm": 61}, "ground_state": {"method": "r²SCAN", "program": "dft", "energy_above_hull_meV_per_atom": 48, "magnetic_order": "ferrimagnetic", "kind_of_order_is_decided_in_this_method": false}, "notes_on_the_results": {"notes": ["The free electrons' plasma energy is 3.23 eV (3.4 across c and 2.8 along c). The plasmon is given for light polarised across c, where the crystal conducts best. That polarisation's ε₁ first rises through zero at 0.48 eV, but with an ε₂ of 74 that is too damped to count as a plasmon. The lowest zero that is sharp, or has little loss, is the plasmon at 12.39 eV.", "Up to 8 eV, the mean ε₂ of the transitions between bands has a local peak of 7.8 at 5.6 eV. For light polarised across c, the ε₂ of the transitions between bands is already over 1 at 0.3 eV, the lowest energy that is looked at, so no onset is given. A clear window, in which it stays under 1 just above the plasmon, is looked for only where the plasmon lies under 5 eV.", "Between 0.5 and 5 eV, a small sphere of it in water absorbs with its most prominent peak at 4.68 eV, where its cross-section for each volume is 84 μm² per μm³ and ε is −1.9 + 5.3i for the polarisation that absorbs most. The sphere's plasmon needs ε₁ near −3.5 and a small ε₂.", "From 1.03 eV to 1.37 eV, ε₁ is negative for one polarisation and positive for another, and that is the widest of several such stretches. But to count as hyperbolic it has to be larger in size than ε₂ in both, and no such range is 0.05 eV wide. Within that stretch it comes nearest at 1.22 eV, where ε is −9.6 + 56i across c and 9.5 + 55i along c.", "The remaining notes are on the crystal's structure and ground state.", "The magnetic order is undecided, since the lowest states are too close to rank with confidence."]}, "run_times": {"this_property": ["r²SCAN single point with independent-particle optics (8 atoms, 1,024 k-points, 66 empty bands, k·p interpolation between the k-points, spin-polarised): 75 min on 4 vCPUs (Intel Xeon)."]}}